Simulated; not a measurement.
{"formula": "CaTaO2N", "space_group": "Pmc2_1", "property": "relaxed structure and ground state", "method": {"name": "vdW-DF2", "program": "VASP 6.6.1", "in_general": "The crystal is relaxed with density functional theory in VASP, a plane-wave PAW code, using vdW-DF2, a nonlocal van der Waals functional, with spin. DFT starts from a learned potential's guess (PET-MAD or PET-OMat) where that lies near the starting structure, and from the starting structure too where the guess goes far. A few collinear magnetic orders are tried wherever a moment survives, and the relaxation keeps the starting symmetry unless such an order lowers it. All this is at 0 K, for perfectly ordered crystals, without zero-point energy, spin–orbit coupling or a Hubbard U. VASP gives the energies, forces and stresses, and our own optimiser moves the atoms and the cell, with the stress corrected for the finite cutoff.", "caveats": ["The real crystal has O and N mixed. This is an ordered model of it."]}, "structure": {"cell": {"a": 7.952, "b": 5.661, "c": 5.806}, "sites": [["Ca", "2a", 0, 0.231, 0], ["Ca", "2b", 0.5, 0.2531, 0.0882], ["Ta", "4c", 0.2544, 0.267, 0.5532], ["O", "2a", 0, 0.3379, 0.5521], ["O", "2b", 0.5, 0.1524, 0.5028], ["O", "4c", 0.2013, 0.0378, 0.2317], ["N", "4c", 0.2974, 0.462, 0.8194]], "relaxed_in": "vdW-DF2", "starting_structure": "a calculated one from the Materials Project", "before_relaxation": {"space_group": "Pmc2_1", "cell": {"a": 7.858, "b": 5.597, "c": 5.715}, "sites": [["Ca", "2a", 0, 0.2321, 0], ["Ca", "2b", 0.5, 0.2577, 0.0868], ["Ta", "4c", 0.2541, 0.2654, 0.5494], ["O", "2a", 0, 0.332, 0.5555], ["O", "2b", 0.5, 0.1533, 0.5084], ["O", "4c", 0.202, 0.0376, 0.2414], ["N", "4c", 0.296, 0.4643, 0.8212]]}}, "values": {"volume_Å3_per_atom": 13.07, "density_g_per_cm3": 6.79, "formation_energy_eV_per_atom": -2.71, "band_gap_eV": 1.88, "least_direct_gap_eV": 1.97, "magnetic_order": "none"}, "notes_on_the_results": {"notes": ["Relaxed CaTaO₂N: space group Pmc2_1, 20 atoms in the primitive cell, 13.07 Å³ per atom, 6.79 g/cm³", "Neighbours: Ca1 has 6 O at 2.36 to 2.70 Å and 2 N at 2.90 Å [2 more O at 3.23 to 3.26 Å]. Ca2 has 4 O (1 at 2.35, 1 at 2.47 and 2 at 2.80 Å) and 4 N (2 at 2.54 and 2 at 2.65 Å). Ta has 2 N at 1.93 and 2.08 Å and 4 O (2 at 2.06, 1 at 2.08 and 1 at 2.31 Å) [TaN₂O₄ octahedron, uneven bonds, angles 83 to 97°]. O1 and O2 have 2 Ta at 2.06 to 2.08 Å (140 to 158° apart) and 2 Ca at 2.35 to 2.67 Å. O3 has 2 Ta at 2.06 and 2.31 Å and 3 Ca (1 at 2.36, 1 at 2.70 and 1 at 2.80 Å). N has 2 Ta at 1.93 and 2.08 Å (156° apart) and 3 Ca (1 at 2.54, 1 at 2.65 and 1 at 2.90 Å). The shortest Ca–Ta distance is 3.30 Å, Ta–Ta 3.91 Å and Ca–Ca 3.91 Å.", "Formation energy: −2.710 eV per atom, from fcc Ca (space group Fm-3m), bcc Ta (space group Im-3m), O₂ molecules and N₂ molecules.", "Magnetism: no moments survive from a start with parallel spins.", "Band gap (vdW-DF2): 1.88 eV, indirect, from the zone-boundary point k = (0, 0.5, 0) to Γ. The least direct gap is 1.97 eV, at Γ. Here k is in the reciprocal axes of the conventional cell."]}, "run_times": {"this_calculation": ["The learned potential PET-MAD, first guess at the structure, which DFT may not use (20 atoms): 10 s on 4 vCPUs (AMD EPYC).", "VASP, vdW-DF2 single point, 2 runs (20 atoms): 99 s (90 k-points) and 2.4 min (24 k-points, spin-polarised, light settings) on 32 vCPUs (AMD EPYC).", "The learned potential PET-OMat, finite-difference Hessian to precondition DFT's relaxation (20 atoms): 14 s on 4 vCPUs (AMD EPYC).", "VASP, vdW-DF2 relaxation (20 atoms, 24 k-points, 7 steps): 4.8 min on 32 vCPUs (AMD EPYC).", "VASP, vdW-DF2 single point with band energies (20 atoms, 36 k-points, bands at 115 k-points): 5.5 min on 32 vCPUs (AMD EPYC).", "Together these used 7.7 vCPU-hours."]}}